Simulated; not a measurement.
{"series": "The resistivity of foreign atoms between the sites of RuSi (CsCl type)", "what_changes": "the foreign element", "about": "These values are gathered from the members' own records, and the series may have further members that aren't given here. A pair of members is compared in the methods that have both. The methods disagree on it if two put it in opposite orders, each by more than any stated margin, and it's otherwise too close to tell if one is within that margin. Signs are counted likewise. A percentage is null where the mean size is within the margin. Agreement between methods doesn't show that they're right.", "quantities": [{"quantity": "the added resistivity in the dilute limit, in µΩ·cm per at.%, as a mean over directions", "methods_and_checks": ["The cold residual resistivity of a lone relaxed defect, by plane-wave PAW DFT, with no spin–orbit coupling. This method passed its lab check on elemental metals. The main method differed from the measured residual resistivities of 67 solutes and vacancies, in 12 elemental metals, by 30% on average, where our limit for passing is 35%. The 6 vacancies were off by a factor of 1.6 on average (5 too high), and the 12 solutes in cobalt by a factor of 1.6 on average (11 too low). The worst was a magnetic solute, too low by a factor of 4.9 in r²SCAN, but within a quarter in three other functionals. The main method differed from 6 less certain values, among them Ru's only two, by a factor of 2.3 on average. We found no measurement for Rh, Ir or a compound."], "members": [{"member": "H", "note": "The small cell's value is 24% higher, so the large one's may not have converged.", "r²SCAN": 1.51, "PBEsol": 1.33, "RPBE": 1.31, "LAK": 1.6}, {"member": "B", "note": "The small cell's value is 25% higher, so the large one's may not have converged. In r²SCAN, PBEsol, RPBE and LAK the program warns that the defect's disturbance fills the supercell.", "r²SCAN": 8.06, "PBEsol": 7.66, "RPBE": 7.56, "LAK": 7.96}, {"member": "C", "note": "The small cell's value is 43% higher, so the large one's may not have converged.", "r²SCAN": 17.0, "PBEsol": 15.4, "RPBE": 15.1, "LAK": 16.8}, {"member": "O", "note": "The small cell's value is 145% higher, so the large one's may not have converged.", "r²SCAN": 13.0, "PBEsol": 12.3, "RPBE": 11.3, "LAK": 13.3}, {"member": "F", "note": "The small cell's value is 18% lower, so the large one's may not have converged. A host atom has moved 0.82 Å from its site, so the name says only how the defect began, and the method is less reliable for it.", "r²SCAN": 6.2, "PBEsol": 5.79, "RPBE": 5.85, "LAK": 6.69}, {"member": "Cl", "note": "The small cell's value is 25% lower, so the large one's may not have converged. Its r²SCAN energy of formation is about 0.6 eV lower than in the small cell, and so may not have converged.", "r²SCAN": 25.5, "PBEsol": 23.2, "RPBE": 23.5, "LAK": 25.9}], "agreement": {"margin": 0.1, "all methods": {"on_each_member's_sign": {"agree": 6, "disagree": 0}, "on_each_pair's_order": {"agree": 15, "disagree": 0}}, "PBEsol against r²SCAN": {"on_each_member's_sign": {"agree": 6, "disagree": 0}, "on_each_pair's_order": {"agree": 15, "disagree": 0}, "mean_difference": -0.932, "mean_absolute_difference_as_percent_of_the_mean_size": 7.8, "mean_absolute_difference_in_changes_between_members_as_percent_of_their_mean_size": 9.2}, "RPBE against r²SCAN": {"on_each_member's_sign": {"agree": 6, "disagree": 0}, "on_each_pair's_order": {"agree": 15, "disagree": 0}, "mean_difference": -1.11, "mean_absolute_difference_as_percent_of_the_mean_size": 9.3, "mean_absolute_difference_in_changes_between_members_as_percent_of_their_mean_size": 9.4}, "LAK against r²SCAN": {"on_each_member's_sign": {"agree": 6, "disagree": 0}, "on_each_pair's_order": {"agree": 15, "disagree": 0}, "mean_difference": 0.163, "mean_absolute_difference_as_percent_of_the_mean_size": 2.2, "mean_absolute_difference_in_changes_between_members_as_percent_of_their_mean_size": 3.3}}}]}